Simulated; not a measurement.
{"formula": "YbMo6S8", "space_group": "R-3", "property": "surface energy and work function", "of": {"face": "(0 1 -1 2)", "termination": "S, with half a plane of S at 0.10 Å and Mo at 0.78 Å beneath it as cut"}, "method": {"name": "r²SCAN on a slab", "program": "dft", "known_error": "In our r²SCAN tests on four faces of Fe and Ni, work functions were 0.25 to 1.0 eV too low, and Fe's mean surface energy matched measurement; other magnets' are untested."}, "notes": ["The slab was started in the crystal's magnetic order, and no other was tried at the face.", "Its f electrons can settle in other orbitals than the crystal's, which isn't checked directly. In our tests that moved a metal's surface energy by about 0.1 J/m², and made an oxide's far too high.", "The surface stress is rough: in our test on one face of a metal, it went from 0.8 to 1.9 N/m with the mesh and the thickness.", "The moments are sizes, for each element's outermost atoms, however deep those lie. Each is within a sphere whose radius is about 0.4 of its atom's shortest bond, so a change in that bond at the face changes the value by that alone.", "The cut isn't flat, but goes round some atoms.", "The slab is bare and stoichiometric. A learned potential (PET-OMat) chose its cut and starting positions, from which r²SCAN relaxed it. A reconstruction may have been missed, and no other thickness was tried.", "The values leave out spin–orbit coupling.", "The remaining notes are on the crystal's structure and ground state.", "r²SCAN binds trivalent Yb too weakly, by about 0.6 eV for each Yb atom beyond its usual error, and divalent YbCl₂ by 0.4, in our tests against measurement. It also puts Yb's filled 4f levels too high, which narrows the gap of a compound of divalent Yb or closes it.", "r²SCAN can give a metal moments that are too large, or that the real one lacks, and can choose the wrong order."], "caution": "The crystal's structure or ground state is in some doubt; see the notes after the results.", "values": {"surface_energy_J_per_m2": 0.68, "work_function_eV": 5.19, "tensile_surface_stress_averaged_over_directions_N_per_m": 0.7, "outer_atoms_move_out_from_slab_middle_A": {"S": 0.14}, "moment_within_spheres_of_topmost_atoms_μB": {"Yb": 0.29}, "their_moment_within_spheres_in_the_crystal_μB": {"Yb": 0.36}}, "structure": {"cell": {"a": 9.172, "c": 11.337}, "sites": [["Yb", "3a", 0, 0, 0], ["Mo", "18f", 0.0173, 0.1746, 0.4022], ["S", "6c", 0, 0, 0.2387], ["S", "18f", 0.0014, 0.378, 0.251]], "relaxed_in": "r²SCAN", "starting_structure": "a measured one from the Crystallography Open Database", "slab": {"atoms": 45, "thickness_A": 13.8, "surface_cell": {"a": 6.51, "b": 9.17, "gamma": 90.0}}}, "ground_state": {"method": "r²SCAN", "program": "dft", "energy_above_hull_meV_per_atom": 0, "magnetic_order": "ferromagnetic", "kind_of_order_is_decided_in_this_method": false}, "notes_on_the_results": {"notes": ["The cut breaks 6.7 Mo–S (2.59 Å), 6.7 Yb–S (2.71 to 3.03 Å) and 3.4 Mo–Mo (3.23 Å) bonds per nm², for the two new faces together.", "The remaining notes are on the crystal's structure and ground state.", "The magnetic order is undecided, since the lowest states are too close to rank with confidence.", "The ground state's Fermi level lies about 0.3 eV below a gap of about 1.2 eV, with 2 holes between them for every 15 atoms.", "With an open 4f shell on Yb, the crystal may really have a gap: in our tests r²SCAN left none in NaYbS₂, to which HSE06 gave 2.2 eV."]}, "run_times": {"this_property": ["The learned potential PET-OMat, first guess at the structure, which DFT may not use (15 atoms): 7 s on 4 vCPUs (AMD EPYC).", "The learned potential PET-OMat, screening and relaxations of candidate slabs, 3 runs (at most 96 atoms): from 93 s (1 face) to 6.4 min (15 faces) on 16 vCPUs, summing to 9.7 min.", "r²SCAN relaxation in a fixed cell, 3 runs (spin-polarised, cell with vacuum): from 3.0 min (45 atoms, 24 k-points, 5 steps) to 4.7 min (45 atoms, 24 k-points, 9 steps) on 16 vCPUs (AMD EPYC), summing to 12 min.", "r²SCAN single point, 6 runs (spin-polarised): from 1.9 min (15 atoms, 810 k-points) to 4.8 min (60 atoms, 45 k-points, cell with vacuum) on 16 vCPUs (AMD EPYC), summing to 19 min.", "Together these used 11 vCPU-hours.", "These runs were for 3 cuts of its faces together."]}}